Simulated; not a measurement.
{"formula": "Sn2Te3", "space_group": "Pnma", "property": "electric field gradients and quadrupole couplings", "method": {"name": "r²SCAN+rVV10", "program": "dft", "known_error": "In our tests on 74 crystals, 83 quadrupole couplings of various elements lay typically 10% from the measured ones, and within 25% four times in five, though small ones can be far off."}, "notes": ["The gradients are for atoms at rest. Vzz is the tensor's principal value of largest size. A site's number counts its element's sites in the structure's order.", "Spin–orbit coupling is left out, which can move the gradients at and beside Sn and Te. In our tests it moved some heavy elements' by next to nothing, and Bi's in Bi₂Se₃ by over half."], "caution": "Some of these results are doubtful; see the notes after them.", "structure": {"cell": {"a": 9.668, "b": 4.292, "c": 16.143}, "sites": [["Sn", "4c", 0.0138, 0.25, 0.2051], ["Sn", "4c", 0.3013, 0.25, 0.9322], ["Te", "4c", 0.0024, 0.25, 0.3926], ["Te", "4c", 0.1919, 0.25, 0.7658], ["Te", "4c", 0.3897, 0.25, 0.5045]], "relaxed_in": "r²SCAN+rVV10", "starting_structure": "a guess, made by putting other elements into another crystal's structure, and relaxing or resizing it with learned potentials"}, "values": {"sites": {"Sn1": {"Vzz_1e21_V_per_m2": -6.9, "asymmetry": 0.76, "Vzz_axis": "at 48° to its shortest bond (to Te)"}, "Sn2": {"Vzz_1e21_V_per_m2": 5.29, "asymmetry": 0.98}, "Te1": {"Vzz_1e21_V_per_m2": -15.0, "asymmetry": 0.15}, "Te2": {"Vzz_1e21_V_per_m2": 5.46, "asymmetry": 0.88}, "Te3": {"Vzz_1e21_V_per_m2": -56.3, "asymmetry": 0.03}}}, "ground_state": {"method": "r²SCAN+rVV10", "program": "dft", "energy_above_hull_meV_per_atom": 42, "magnetic_order": "none"}, "notes_on_the_results": {"notes": ["By Löwdin's projections, Sn1's p orbital along the axis of Vzz holds 0.72 electrons, and the two across it 0.62 each on average; Sn2's p orbital along the axis of Vzz holds 0.70 electrons, and the two across it 0.76 each on average. These counts move charge from anions to cations, so they compare only between sites with like neighbours, and to about 0.03 electron. In our tests an imbalance of under 0.2 electron followed the gradient poorly.", "At Te1, Te2 and Te3, a coarser mesh of k-points may change the gradient by up to a quarter, or by 0.04 × 10²¹ V/m² where it is small.", "Where the asymmetry is near 1, Vzz's sign and axis say little.", "The remaining notes are on the crystal's structure and ground state.", "Another structure of this formula, one from Alexandria in space group R-3m, lies 42 meV per atom below the crystal."]}, "run_times": {"this_property": ["r²SCAN+rVV10 single point with electric field gradients, 2 runs (20 atoms): 24 s (162 k-points) and 45 s (300 k-points) on 16 vCPUs (AMD EPYC).", "r²SCAN+rVV10 single point (20 atoms, 162 k-points): 45 s on 16 vCPUs (AMD EPYC).", "Together these used 30 vCPU-minutes."]}}